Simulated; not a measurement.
{"subject": "A step of wet etching: the Si–C bond of Si(OH)₃–CH₂NH₂, attacked in water by HF, with 3 further water molecules", "context": "The cluster is a free molecule that stands for one site of a low-k film, as made or after a plasma, with no lattice to hold it. The etchant is met in dilute HF. Clusters and etchants are crossed systematically, so this needn't be a workable etch, and one step's rate isn't a film's etch rate.", "cluster_smiles": "N[CH2:2][Si:1](O)(O)O", "etchant_smiles": "[FH:3]", "numbered_atoms": "1 is the centre, 2 leaves it, and 3 or an atom like it attacks. Protons on N, O, S and halogens are free to move, so the names are of the starting forms.", "total_charge": 0, "method": {"search": "A learned potential (OrbMol-v2), with a correction for the solvent that we fitted to DFT, searched at random for the complexes, intermediates and saddles, with protons passing directly or by way of the other molecules. It kept only paths on which the named etchant breaks the named bond, though a water may bind the centre too, and which leave the cluster's other bonds whole. So an attack by another of the molecules, on another bond or on a capping group may be faster. Most of that search ran on a quicker network that we taught to copy the potential, which then refined the lowest. All structures are closed shells, so no path by way of radicals, or of the solid's own electrons and holes, was searched.", "structures_and_vibrations": "B3LYP-D4 in PySCF, in a C-PCM continuum of water with SMD's radii (but at least 2 Å for metals), then converged the lowest candidates, followed each saddle downhill to both its ends by relaxations in short steps, and gave the vibrations, by differences of its forces. Its basis is def2-SVP on H to F, and def2-TZVP on heavier atoms without the main groups' f functions, with diffuse functions on N, chalcogens and halogens. Every structure, vibration and energy here is from DFT or beyond. ", "energies": "Final energies are single points by PySCF, in the def2-TZVPD basis with density fitting, in SMD's continuum of water at 25 °C, with SMD18's radii for Br and I and at least 2 Å for each metal. Elements past Kr have def2's scalar-relativistic core potentials, and there is no other relativity, no spin–orbit coupling and no counterpoise correction. The second continuum is C-PCM, with 1.2 times the van der Waals radii (1.32 Å for H, and at least 2.4 Å for metals) and no surface tensions. The values in a vacuum are on the same structures. There most ions with two or more negative charges don't bind their last electrons, which only the basis holds in. CCSD(T) is a composite estimate of its basis limit in a vacuum, with ωB97M-V's solvation energy added: Hartree–Fock in quadruple zeta, MP2's correlation extrapolated from triple and quadruple zeta (both by PySCF), and Psi4's DLPNO-CCSD(T) less its local MP2 in triple zeta, with its normal cut-offs, but for a tight one on pairs and looser ones on triples. The bases are jun-cc-pV(n+d)Z for H, B to F and Al to Cl, cc-pwCVnZ for the d block, and aug-cc-pwCVnZ less its highest diffuse shell for the heavier p block, with core potentials from Cu on. The d block's outer cores and the heavier p block's d shells are correlated, and other cores are frozen. On 14 small reactions of ours, the local approximation was 0.014 eV (0.6% of their mean size) from canonical CCSD(T) on average, and at most 0.04 eV (3%), and bound every complex a little too weakly.", "charges_and_bond_orders": "Charges, Wiberg's bond orders (both in intrinsic atomic orbitals) and frontier levels are ωB97M-V's in SMD. Atoms are numbered by their lines in that point's own structure, and angles are in degrees.", "free_energies": "A free energy adds to each method's energy the zero-point and thermal terms of a rigid rotor and harmonic oscillator, with Grimme's free-rotor entropy for soft modes, at 1 mol/L. Each state is the lowest arrangement that was found for it, with no symmetry number or entropy of conformers, so values are for one bond. Changes of conformer and of hydrogen bonds, the moves of protons away from an intermediate's centre or within the reactants' and products' complexes, and a metal's uptake of water are all taken to be fast.", "barriers_and_rates": "The barrier is the largest rise in free energy along the path, from the separate reactants, their complex, or any intermediate that is reached before that rise's top. B3LYP-D4, with estimated thermal terms, judges which minima off the path are so reached. But where such a minimum seemed deep enough to raise the barrier, and its way in lay within about 30 kJ/mol of that top, ωB97M-V at 25 °C settles it for all methods. Every method's barrier is along the path that is lowest by ωB97M-V, which needn't be its own lowest. Rates are Eyring's, with no tunnelling or recrossing. The continuum is that of pure water at 25 °C at every temperature, which is a rough stand-in for a hot or concentrated bath, and its own entropy is counted in the energy. Bringing molecules together costs a gas's entropy here, so a barrier from the separate reactants probably grows too fast with temperature, by roughly 15 kJ/mol in 100 K, and these rates give no reliable activation energy."}, "known_errors": "These calculations missed their check against measurements, in every method. On 31 measured rates of molecules in water, ωB97M-V's barriers are 13 kJ/mol (17%) off on average, which is over a hundredfold in rate. It orders 49 of 53 clearly different pairs of molecules' rates rightly, but its differences are about as far off as the measured ones are large. Against 19 etch rates of Si, Ge and their compounds, each taken as one site's barrier, it's 27 kJ/mol (30%) off, and orders only 16 of 21 clear pairs rightly, so it doesn't predict selectivities. Its 22 activation energies are 30 kJ/mol (51%) too low on average. No molecule tested an oxidation, fluoride's attack on Si, or any bond of Si or Ge but Si–O, and nothing tested HfO₂, ZrO₂, a low-k film or any III–V compound but AlN. In our own tests, three new searches in place of the one, with an earlier and less thorough way of following them up, moved 102 barriers by 4 kJ/mol (6%) on average, 13 of them by over 10, and by at most 26. Converging and vibrating the structures again in a triple-zeta basis on every atom moved 21 smaller cases' barriers by 1.2 kJ/mol (1.4%) on average, and by at most 4. The forces leave out the grid's response. Adding it, on a finer grid, moved 34 structures' free energies by 0.3 kJ/mol on average (0.4% of a typical barrier), and by at most 3.", "separate_reactants": {"about": "The zero of every level is the cluster alone at 1 mol/L, and the etchant together with its waters at 1 mol/L, each in the continuum.", "cluster": {"centre": "Si3", "centre's_charge": 1.86, "centre's_neighbours": [{"atoms": "Si3–C2", "group": "CH₂(N), which leaves", "length_ang": 1.859, "bond_order": 0.76, "charge": -0.59}, {"atoms": "Si3–O4", "group": "OH", "length_ang": 1.649, "bond_order": 0.75, "charge": -0.92, "hydrogen_bonds_accepted": 0, "angle_from_the_leaving_atom": 106}, {"atoms": "Si3–O5", "group": "OH", "length_ang": 1.647, "bond_order": 0.75, "charge": -0.92, "hydrogen_bonds_accepted": 0, "angle_from_the_leaving_atom": 113}, {"atoms": "Si3–O6", "group": "OH", "length_ang": 1.646, "bond_order": 0.75, "charge": -0.91, "hydrogen_bonds_accepted": 0, "angle_from_the_leaving_atom": 113}], "highest_filled_eV": -9.336, "lowest_empty_eV": 0.728}, "etchant_with_its_waters": {"molecules": "HF + 3 H₂O", "highest_filled_eV": -11.694}}, "mechanism": "associative: the centre takes a new group, and the bond breaks afterwards", "lowest_path_found": [{"point": "the reactants' complex", "molecules": "SiCH₈NO₃⁺ + F⁻ + 3 H₂O", "free_energy_at_25_C_kJ_per_mol": {"ωB97M-V": -33.3, "PBE0-D3(BJ)": -41.0, "r²SCAN-D4": -43.8, "LC-ωPBE-D3(BJ)": -37.0, "CCSD(T)": -29.7, "ωB97M-V in C-PCM": -31.9}, "energy_without_thermal_terms_by_ωB97M-V_kJ_per_mol": -102.0, "centre": "Si3", "centre's_charge": 1.85, "centre's_neighbours": [{"atoms": "Si3–C2", "group": "CH₂(N), which leaves", "length_ang": 1.883, "bond_order": 0.71, "charge": -0.6}, {"atoms": "Si3–O4", "group": "OH", "length_ang": 1.639, "bond_order": 0.76, "charge": -0.94, "hydrogen_bonds_accepted": 0, "angle_from_the_leaving_atom": 111}, {"atoms": "Si3–O5", "group": "OH", "length_ang": 1.64, "bond_order": 0.76, "charge": -0.91, "hydrogen_bonds_accepted": 0, "angle_from_the_leaving_atom": 102}, {"atoms": "Si3–O6", "group": "OH", "length_ang": 1.629, "bond_order": 0.79, "charge": -0.95, "hydrogen_bonds_accepted": 0, "angle_from_the_leaving_atom": 112}]}, {"point": "saddle 1", "what": "Between the two ends of its descents, Si3–F7 forms.", "unstable_mode_per_cm": "168i", "that_mode_mostly_changes": ["Si3–F7"], "free_energy_at_25_C_kJ_per_mol": {"ωB97M-V": -8.2, "PBE0-D3(BJ)": -5.7, "r²SCAN-D4": -13.0, "LC-ωPBE-D3(BJ)": -6.5, "CCSD(T)": -4.5, "ωB97M-V in C-PCM": -2.3}, "energy_without_thermal_terms_by_ωB97M-V_kJ_per_mol": -82.0, "centre": "Si3", "centre's_charge": 1.83, "centre's_neighbours": [{"atoms": "Si3–C2", "group": "CH₂(N), which leaves", "length_ang": 1.891, "bond_order": 0.72, "charge": -0.59}, {"atoms": "Si3–O4", "group": "OH", "length_ang": 1.666, "bond_order": 0.7, "charge": -0.88, "hydrogen_bonds_accepted": 1, "angle_from_the_leaving_atom": 116}, {"atoms": "Si3–O5", "group": "OH", "length_ang": 1.677, "bond_order": 0.67, "charge": -0.94, "hydrogen_bonds_accepted": 0, "angle_from_the_leaving_atom": 100}, {"atoms": "Si3–O6", "group": "OH", "length_ang": 1.652, "bond_order": 0.75, "charge": -0.91, "hydrogen_bonds_accepted": 0, "angle_from_the_leaving_atom": 118}, {"atoms": "Si3–F7", "group": "F", "length_ang": 2.262, "bond_order": 0.2, "charge": -0.71, "hydrogen_bonds_accepted": 1, "angle_from_the_leaving_atom": 84}]}, {"point": "intermediate 1", "what": "an adduct", "molecules": "SiCH₈NO₃F + 3 H₂O", "free_energy_at_25_C_kJ_per_mol": {"ωB97M-V": -26.3, "PBE0-D3(BJ)": -24.1, "r²SCAN-D4": -30.9, "LC-ωPBE-D3(BJ)": -25.2, "CCSD(T)": -25.8, "ωB97M-V in C-PCM": -24.2}, "energy_without_thermal_terms_by_ωB97M-V_kJ_per_mol": -103.0, "centre": "Si3", "centre's_charge": 1.83, "centre's_neighbours": [{"atoms": "Si3–C2", "group": "CH₂(N), which leaves", "length_ang": 1.908, "bond_order": 0.69, "charge": -0.59}, {"atoms": "Si3–O4", "group": "OH", "length_ang": 1.777, "bond_order": 0.54, "charge": -0.91, "hydrogen_bonds_accepted": 1, "angle_from_the_leaving_atom": 93}, {"atoms": "Si3–O5", "group": "OH", "length_ang": 1.698, "bond_order": 0.66, "charge": -0.88, "hydrogen_bonds_accepted": 1, "angle_from_the_leaving_atom": 117}, {"atoms": "Si3–O6", "group": "OH", "length_ang": 1.687, "bond_order": 0.71, "charge": -0.92, "hydrogen_bonds_accepted": 0, "angle_from_the_leaving_atom": 122}, {"atoms": "Si3–F7", "group": "F", "length_ang": 1.747, "bond_order": 0.46, "charge": -0.67, "hydrogen_bonds_accepted": 0, "angle_from_the_leaving_atom": 87}]}, {"point": "saddle 2", "what": "Between the two ends of its descents, Si3–C2 breaks and H15 moves from O4 to C2.", "unstable_mode_per_cm": "359i", "that_mode_mostly_changes": ["C2–H15", "C2–Si3"], "free_energy_at_25_C_kJ_per_mol": {"ωB97M-V": 76.8, "PBE0-D3(BJ)": 77.6, "r²SCAN-D4": 70.5, "LC-ωPBE-D3(BJ)": 88.7, "CCSD(T)": 78.2, "ωB97M-V in C-PCM": 71.6}, "energy_without_thermal_terms_by_ωB97M-V_kJ_per_mol": 10.4, "centre": "Si3", "centre's_charge": 1.94, "centre's_neighbours": [{"atoms": "Si3–C2", "group": "CH₂(N), which leaves", "length_ang": 2.744, "bond_order": 0.17, "charge": -0.69}, {"atoms": "Si3–O4", "group": "OH", "length_ang": 1.655, "bond_order": 0.72, "charge": -0.92, "hydrogen_bonds_accepted": 1, "angle_from_the_leaving_atom": 73}, {"atoms": "Si3–O5", "group": "OH", "length_ang": 1.641, "bond_order": 0.75, "charge": -0.91, "hydrogen_bonds_accepted": 0, "angle_from_the_leaving_atom": 84}, {"atoms": "Si3–O6", "group": "OH", "length_ang": 1.635, "bond_order": 0.75, "charge": -0.93, "hydrogen_bonds_accepted": 0, "angle_from_the_leaving_atom": 83}, {"atoms": "Si3–F7", "group": "F", "length_ang": 1.639, "bond_order": 0.58, "charge": -0.61, "hydrogen_bonds_accepted": 0, "angle_from_the_leaving_atom": 172}], "other_changing_bonds": [{"atoms": "C2–H15", "length_ang": 1.874, "bond_order": 0.14}]}, {"point": "the products' complex", "molecules": "SiH₂O₃F⁻ + CH₆N⁺ + 3 H₂O", "free_energy_at_25_C_kJ_per_mol": {"ωB97M-V": -127.9, "PBE0-D3(BJ)": -129.0, "r²SCAN-D4": -140.7, "LC-ωPBE-D3(BJ)": -124.8, "CCSD(T)": -130.9, "ωB97M-V in C-PCM": -127.6}, "energy_without_thermal_terms_by_ωB97M-V_kJ_per_mol": -194.4, "centre": "Si3", "centre's_charge": 1.93, "centre's_neighbours": [{"atoms": "Si3–C2", "group": "CH₃(N), which leaves", "length_ang": 4.235, "bond_order": 0, "charge": -0.32}, {"atoms": "Si3–O4", "group": "O", "length_ang": 1.579, "bond_order": 0.98, "charge": -1.1, "hydrogen_bonds_accepted": 2}, {"atoms": "Si3–O5", "group": "OH", "length_ang": 1.65, "bond_order": 0.72, "charge": -0.93, "hydrogen_bonds_accepted": 0}, {"atoms": "Si3–O6", "group": "OH", "length_ang": 1.638, "bond_order": 0.74, "charge": -0.95, "hydrogen_bonds_accepted": 0}, {"atoms": "Si3–F7", "group": "F", "length_ang": 1.639, "bond_order": 0.58, "charge": -0.61, "hydrogen_bonds_accepted": 0}]}], "barrier": {"at_25_C_kJ_per_mol": {"ωB97M-V": 110.1, "PBE0-D3(BJ)": 118.6, "r²SCAN-D4": 114.3, "LC-ωPBE-D3(BJ)": 125.6, "CCSD(T)": 107.9, "ωB97M-V in C-PCM": 103.5}, "range_over_the_methods_kJ_per_mol": 22.1, "that_range_as_percent_of_ωB97M-V's_barrier": 20, "by_ωB97M-V_it_runs": "from the reactants' complex to saddle 2", "its_parts_by_ωB97M-V_kJ_per_mol": {"energy_in_a_vacuum": 89.4, "the_continuum": 23.0, "zero_point_energy": -3.5, "thermal_enthalpy": -0.8, "minus_T_times_entropy": 1.9}, "the_same_rise_by_the_structures'_B3LYP-D4_kJ_per_mol": 138.7}, "rates": [{"celsius": 25, "barrier_by_ωB97M-V_kJ_per_mol": 110.1, "log10_of_the_rate_per_second_with_1_mol_per_L_of_etchant": {"ωB97M-V": -6.5, "PBE0-D3(BJ)": -8.0, "r²SCAN-D4": -7.2, "LC-ωPBE-D3(BJ)": -9.2, "CCSD(T)": -6.1, "ωB97M-V in C-PCM": -5.3}, "log10_of_the_dilute_rate_constant_from_the_separate_reactants_by_ωB97M-V_L_per_mol_s": -0.7}, {"celsius": 80, "barrier_by_ωB97M-V_kJ_per_mol": 110.3, "log10_of_the_rate_per_second_with_1_mol_per_L_of_etchant": {"ωB97M-V": -3.4, "PBE0-D3(BJ)": -4.7, "r²SCAN-D4": -4.1, "LC-ωPBE-D3(BJ)": -5.8, "CCSD(T)": -3.1, "ωB97M-V in C-PCM": -2.5}}], "net_reaction": {"about": "That bond's reaction with the neutral reagent, between separate molecules in the continuum with no explicit water, each at 1 mol/L but for water, which is pure. Against eight measured equilibria, ωB97M-V's net reactions are 28 kJ/mol (109%) too favourable for the four in which HF replaces a borate's OH, and 6 (47%) off on average for the rest. Against the NBS tables (Wagman et al., J. Phys. Chem. Ref. Data 11, Suppl. 2, 1982), ωB97M-V in SMD hydrates a lone HF 14 kJ/mol (43%) too weakly, and a water 4 kJ/mol (16%) too strongly, which by itself makes the side with HF too high.", "smiles": "F + NC[Si](O)(O)O >> CN + O[Si](O)(O)F", "free_energy_at_25_C_kJ_per_mol": {"ωB97M-V": -152.2, "PBE0-D3(BJ)": -146.1, "r²SCAN-D4": -158.9, "LC-ωPBE-D3(BJ)": -146.6, "CCSD(T)": -154.6, "ωB97M-V in C-PCM": -150.6}, "energy_without_thermal_terms_by_ωB97M-V_kJ_per_mol": -147.4}, "starts_in_the_search": 8355, "series": ["Si(OH)₃ bound to an organic group, in which what changes is the group that leaves", "Si(OH)₃–CH₂NH₂ with each etchant"], "structures_ang": {"the separate cluster": ["N -0.840 1.731 0.264", "C -0.399 0.488 0.921", "Si 0.511 -0.626 -0.256", "O -0.550 -0.947 -1.476", "O 1.914 0.025 -0.823", "O 1.071 -2.001 0.455", "H -1.532 1.530 -0.459", "H -1.305 2.343 0.937", "H -1.221 -0.082 1.403", "H 0.308 0.742 1.729", "H -0.250 -1.458 -2.244", "H 1.867 0.894 -1.250", "H 0.427 -2.638 0.799"], "the reactants' complex": ["N -0.876 -0.176 -1.558", "C -0.531 -1.552 -1.096", "Si 0.427 -1.652 0.521", "O -0.443 -1.016 1.757", "O 0.577 -3.271 0.738", "O 1.901 -0.968 0.409", "F 2.030 1.565 0.571", "O 1.259 1.608 -1.906", "O -0.137 1.681 1.920", "O -2.303 1.476 0.240", "H -0.030 0.421 -1.740", "H -1.406 -0.210 -2.437", "H 0.052 -2.037 -1.894", "H -1.471 -2.116 -0.991", "H -0.364 -0.044 1.933", "H 1.064 -3.604 1.507", "H 1.996 0.033 0.494", "H -1.585 1.639 0.897", "H -1.468 0.352 -0.872", "H 1.998 1.286 -2.443", "H -0.040 2.173 2.748", "H 0.741 1.743 1.434", "H -3.001 1.024 0.739", "H 1.610 1.646 -0.971"], "saddle 1": ["N -0.351 -0.728 1.685", "C 0.621 0.396 1.631", "Si 0.393 1.694 0.274", "O 0.415 1.133 -1.294", "O 1.892 2.444 0.338", "O -0.495 3.042 0.627", "F -1.713 0.878 0.158", "O -2.320 -1.167 -1.361", "O -0.011 -2.460 -0.499", "O 2.059 -1.064 -1.753", "H -0.166 -1.434 0.927", "H -0.333 -1.215 2.587", "H 0.582 0.927 2.594", "H 1.629 -0.034 1.544", "H -0.431 0.750 -1.572", "H 2.660 1.897 0.123", "H -1.443 2.832 0.631", "H 1.559 -0.219 -1.690", "H -1.297 -0.357 1.500", "H -2.186 -0.382 -0.765", "H 0.729 -2.051 -1.004", "H -0.832 -2.099 -0.907", "H 2.190 -1.210 -2.702", "H -3.151 -1.573 -1.073"], "intermediate 1": ["N -1.903 0.240 -0.622", "C -0.743 0.507 -1.524", "Si 0.844 1.151 -0.683", "O -0.007 1.539 0.827", "O 1.844 0.004 0.072", "O 1.324 2.763 -0.811", "F 1.676 0.795 -2.177", "O 1.130 -2.575 -0.576", "O -1.238 -2.074 0.819", "O -0.518 -0.256 2.769", "H -2.786 0.146 -1.137", "H -2.003 0.998 0.065", "H -0.542 -0.420 -2.077", "H -1.061 1.259 -2.261", "H 0.240 2.393 1.208", "H 1.711 -0.026 1.031", "H 1.872 2.934 -1.590", "H 1.746 -3.197 -0.161", "H -1.748 -0.648 -0.080", "H 1.496 -1.679 -0.380", "H -0.933 -1.548 1.596", "H -0.410 -2.338 0.353", "H 0.310 -0.411 3.247", "H -0.302 0.442 2.091"], "saddle 2": ["N -1.730 -0.777 -0.803", "C -0.747 -0.514 -1.916", "Si 1.636 -0.892 -0.611", "O 1.443 0.742 -0.794", "O 2.011 -1.819 -1.911", "O 0.685 -1.664 0.472", "F 3.104 -0.895 0.121", "O -2.114 1.637 0.724", "O 0.524 1.973 1.471", "O 0.454 -0.409 2.839", "H -1.311 -1.439 -0.137", "H -2.644 -1.151 -1.091", "H -1.179 0.311 -2.510", "H -0.777 -1.405 -2.567", "H 0.570 0.674 -1.312", "H 1.293 -1.899 -2.556", "H 0.614 -1.261 1.381", "H -2.401 2.382 0.175", "H -1.913 0.093 -0.262", "H 0.522 0.516 2.501", "H 0.952 2.806 1.718", "H 0.976 1.654 0.652", "H 1.229 -0.530 3.408", "H -1.198 1.867 1.008"], "the products' complex": ["N -1.551 0.104 -1.004", "C -1.751 -0.592 -2.295", "Si 2.045 -0.080 -0.488", "O 0.946 1.027 -0.735", "O 3.135 -0.325 -1.702", "O 1.501 -1.595 -0.186", "F 2.949 0.347 0.811", "O -0.855 -1.613 1.186", "O 0.050 2.378 1.339", "O -0.374 0.299 3.030", "H -1.598 -0.557 -0.206", "H -2.252 0.837 -0.855", "H -1.658 0.133 -3.113", "H -2.746 -1.055 -2.318", "H -0.980 -1.366 -2.399", "H 3.532 0.461 -2.103", "H 0.660 -1.680 0.328", "H -0.705 -0.972 1.932", "H -0.575 0.542 -0.945", "H -0.184 1.091 2.458", "H 0.443 1.908 0.540", "H 0.731 3.000 1.635", "H 0.454 0.127 3.504", "H -1.217 -2.418 1.586"]}, "run_times": ["search by a learned potential (OrbMol-v2) plus a model of solvation (24 atoms): 602 s on 32 vCPUs (AMD EPYC).", "convergence of saddles, with the descents to their ends, by B3LYP-D4 in C-PCM water, in PySCF, 2 runs (24 atoms): 401 to 486 s each on 8 vCPUs (AMD EPYC, Intel Xeon).", "relaxation of the lowest candidates by B3LYP-D4 in C-PCM water, in PySCF, 3 runs (24 atoms): 259 to 595 s each on 8 vCPUs (AMD EPYC, Intel Xeon).", "vibrations by B3LYP-D4 in C-PCM water, in PySCF, 5 runs (24 atoms): 424 to 591 s each on 16 vCPUs (AMD EPYC, Intel Xeon).", "search by a learned potential (OrbMol-v2) plus a model of solvation, 2 runs (11 to 13 atoms): 78 to 238 s each on 16 vCPUs (AMD EPYC).", "relaxation of the lowest candidates by B3LYP-D4 in C-PCM water, in PySCF, 5 runs (2 to 13 atoms): 12 to 154 s each on 4 vCPUs (AMD EPYC).", "vibrations by B3LYP-D4 in C-PCM water, in PySCF, 5 runs (2 to 13 atoms): 7 to 248 s each on 4 vCPUs (AMD EPYC, Intel Xeon).", "search by a learned potential (OrbMol-v2) plus a model of solvation, 3 runs (2 to 8 atoms): 11 to 142 s each on 4 vCPUs (AMD EPYC).", "def2-TZVPD single points in PySCF, in four functionals in SMD water, and in ωB97M-V also in C-PCM and a vacuum, 10 runs (2 to 24 atoms): 11 to 722 s each on 4 vCPUs (AMD EPYC)."]}